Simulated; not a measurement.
{"material": "ScSe on Ge(110)", "family": "metallic compounds on silicon and germanium", "design": {"semiconductor": "Ge", "face": "(110)", "contact": "ScSe"}, "name": "ScSe on Ge(110)", "semiconductor": "Ge", "semiconductor_face": "(110)", "contact": "ScSe", "contact_structure": "relaxed from COD 1537916", "contact_space_group": "Fm-3m", "spin": "none, so any magnetic order is left out", "terminating_element": null, "segregated_element": null, "method": "Periodic cells of alternating semiconductor and contact, each with two interfaces and its own orientation of the contact, which takes the strain. The learned potential PET-MAD chose each cell's endings and arrangement. Our DFT code then relaxed all but the semiconductor's middle in r²SCAN (PAW, 480 eV). A barrier joins r²SCAN's Fermi level to the bulk's HSE06 band edges through the electrostatic potential in that middle, with spin–orbit coupling in the valence edge. It and the interface energy are means of the cell's two interfaces. The interface energy is against the bulk semiconductor and the strained contact, whose strain energy is the learned potential's, at the chemical potentials given, which are in the middle of any range that is left free, and against the pure element for any added atoms. That with no reservoir has each cell at the potentials that favour it least, of those that the two crystals allow. A relaxation has settled once its forces are under 0.12 eV/Å and the next step promises under 0.03 eV, or once they are under 0.35 eV/Å and two steps have gained under 0.03 eV.", "check_against_measurements": {"summary": "This method failed its comparison with measurements on such contacts. Against published barriers of 12 compound contacts on Si and Ge, half of them sputtered nitrides and most with one reading, it was 0.30 eV off (root mean square). The difference between two contacts was 0.36 eV off, which is worse than the 0.26 eV of predicting none, and had the right sign in only 7 of 18 pairs that differ by 0.2 eV or more. Three of the nitrides, including the worst miss, had an amorphous layer at the interface, which the calculation lacks, but it fails without them too. SiGe and interface energies are unchecked. So these values are this method's, and aren't known to be a real contact's.", "properties": {}}, "known_limit": "In the comparison with measurements, six of the seven contacts on Ge whose electron barriers were calculated under 0.35 eV measure 0.49 to 0.60 eV. So a low calculated electron barrier on Ge, or a high one for holes, is probably not a real contact's.", "notes": ["every interface is clean and at 0 K; the search lets the outer 3 to 4 Å of each crystal mix, which for a reactive metal can take up most or all of the contact, as that may be only 11 Å thick", "the search is short and can miss the lowest arrangement, and the barriers have no image lowering or band bending", "the k-mesh is shifted to leave out the zone's centre, so states at a band's very edge aren't sampled; a negative barrier means that the Fermi level lies in the band, and its size is rough", "VASP supplied the band edges' small steps from the k-mesh to the true extrema, and the spin–orbit shift"], "caution": "Some of these results are doubtful; see the notes after them.", "electron_barrier_eV": 0.67, "hole_barrier_eV": -0.01, "hse06_band_gap_eV": 0.65, "interface_energy_J_per_m2": 0.4, "interface_energy_with_no_reservoir_J_per_m2": 0.61, "values_are": "means over the cells", "cells_without_a_result": 0, "barrier_standard_error_eV": 0.08, "barrier_standard_error_is": "from these cells' scatter", "chemical_potentials_against_the_elements_eV": {"Ge": 0.0, "Sc": -1.82, "Se": -1.82}, "cells": [{"contact_face": "(100)", "contact_strains_percent": [4.0, -2.0], "area_angstrom2": 91.1, "formula": "Ge104Sc36Se36", "electron_barrier_eV": 0.73, "hole_barrier_eV": -0.08, "interface_energy_J_per_m2": 0.35, "k_mesh": [4, 2, 1], "largest_force_eV_per_angstrom": 0.054, "relaxation_settled": true, "thickest_mixed_layer_angstrom": 0.0, "contact_atoms": 72, "contact_atoms_over_3.6_angstrom_from_the_semiconductors": 48, "structure_from_the_learned_potential": {"lattice_angstrom": [[8.027, 0.0, 0.0], [0.0, 11.351, 0.0], [-1.993, -1.889, 43.812]], "species": ["Sc", "Sc", "Se", "Se", "Se", "Se", "Sc", "Sc", "Se", "Se", "Sc", "Sc", "Se", "Se", "Se", "Se", "Se", "Se", "Sc", "Sc", "Sc", "Sc", "Sc", "Sc", "Ge", "Ge", "Ge", "Ge", "Ge", "Ge", "Ge", "Ge", "Ge", "Ge", "Ge", "Ge", "Ge", "Ge", "Ge", "Ge", "Ge", "Ge", "Ge", "Ge", "Ge", "Ge", "Ge", "Ge", "Ge", "Ge", "Ge", "Ge", "Ge", "Ge", "Ge", "Ge", "Ge", "Ge", "Ge", "Ge", "Ge", "Ge", "Ge", "Ge", "Ge", "Ge", "Ge", "Ge", "Ge", "Ge", "Ge", "Ge", "Ge", "Ge", "Ge", "Ge", "Ge", "Ge", "Ge", "Ge", "Ge", "Ge", "Ge", "Ge", "Ge", "Ge", "Ge", "Ge", "Ge", "Ge", "Ge", "Ge", "Ge", "Ge", "Ge", "Ge", "Ge", "Ge", "Ge", "Ge", "Ge", "Ge", "Ge", "Ge", "Ge", "Ge", "Ge", "Ge", "Ge", "Ge", "Ge", "Ge", "Ge", "Ge", "Ge", "Ge", "Ge", "Ge", "Ge", "Ge", "Ge", "Ge", "Ge", "Ge", "Ge", "Ge", "Ge", "Ge", "Sc", "Sc", "Sc", "Sc", "Sc", "Sc", "Se", "Se", "Se", "Se", "Se", "Se", "Sc", "Sc", "Se", "Se", "Sc", "Sc", "Se", "Se", "Se", "Se", "Sc", "Sc", "Sc", "Sc", "Sc", "Sc", "Sc", "Sc", "Se", "Se", "Se", "Se", "Se", "Se", "Sc", "Sc", "Sc", "Sc", "Sc", "Sc", "Se", "Se", "Se", "Se", "Se", "Se"], "cartesian_positions_angstrom": [[8.028, 9.699, -17.922], [4.015, 9.699, -17.922], [2.006, 0.223, -17.829], [6.019, 0.224, -17.829], [2.005, 7.787, -17.818], [6.018, 7.787, -17.818], [8.027, 5.887, -17.825], [4.014, 5.887, -17.825], [2.006, 3.997, -17.734], [6.019, 3.996, -17.733], [4.014, 2.098, -17.78], [8.028, 2.097, -17.78], [8.026, 9.723, -15.266], [4.012, 9.723, -15.266], [4.015, 1.979, -15.073], [8.031, 1.979, -15.073], [8.027, 5.927, -15.087], [4.013, 5.926, -15.087], [6.019, 7.839, -15.002], [2.006, 7.84, -15.001], [2.013, 3.803, -14.246], [6.026, 3.799, -14.246], [2.002, 0.091, -13.901], [6.016, 0.08, -13.894], [2.008, 8.702, -12.324], [6.021, 8.704, -12.325], [4.018, 3.969, -12.143], [8.031, 3.969, -12.144], [4.013, 10.294, -12.067], [8.03, 10.294, -12.067], [6.022, 2.367, -11.981], [2.008, 2.367, -11.981], [2.007, 7.163, -10.281], [6.02, 7.163, -10.281], [4.013, 5.655, -10.269], [8.026, 5.655, -10.269], [4.013, 11.313, -9.867], [8.027, 11.313, -9.867], [2.006, 1.348, -9.808], [6.02, 1.348, -9.808], [4.014, 4.362, -8.103], [8.027, 4.362, -8.103], [2.009, 8.421, -8.096], [6.022, 8.421, -8.096], [2.007, 2.931, -7.979], [6.02, 2.931, -7.979], [8.029, 9.836, -7.964], [4.016, 9.836, -7.964], [6.02, 7.095, -6.02], [6.02, 1.419, -6.02], [2.007, 7.095, -6.02], [2.007, 1.419, -6.02], [0.0, 0.0, -6.02], [0.0, 5.676, -6.02], [4.013, 0.0, -6.02], [4.013, 5.676, -6.02], [0.0, 9.932, -4.013], [0.0, 4.257, -4.013], [4.013, 9.932, -4.013], [4.013, 4.257, -4.013], [2.007, 2.838, -4.013], [2.007, 8.514, -4.013], [6.02, 2.838, -4.013], [6.02, 8.514, -4.013], [2.007, 1.419, -2.007], [2.007, 7.095, -2.007], [6.02, 1.419, -2.007], [6.02, 7.095, -2.007], [4.013, 5.676, -2.007], [4.013, 0.0, -2.007], [0.0, 5.676, -2.007], [0.0, 0.0, -2.007], [4.013, 4.257, 0.0], [4.013, 9.932, 0.0], [0.0, 4.257, 0.0], [0.0, 9.932, 0.0], [6.02, 8.514, 0.0], [6.02, 2.838, 0.0], [2.007, 8.514, 0.0], [2.007, 2.838, 0.0], [6.02, 7.095, 2.007], [6.02, 1.419, 2.007], [2.007, 7.095, 2.007], [2.007, 1.419, 2.007], [0.0, 0.0, 2.007], [0.0, 5.676, 2.007], [4.013, 0.0, 2.007], [4.013, 5.676, 2.007], [0.0, 9.932, 4.013], [0.0, 4.257, 4.013], [4.013, 9.932, 4.013], [4.013, 4.257, 4.013], [2.007, 2.838, 4.013], [2.007, 8.514, 4.013], [6.02, 2.838, 4.013], [6.02, 8.514, 4.013], [2.007, 1.419, 6.02], [2.007, 7.095, 6.02], [6.02, 1.419, 6.02], [6.02, 7.095, 6.02], [4.013, 5.676, 6.02], [4.013, 0.0, 6.02], [0.0, 5.676, 6.02], [0.0, 0.0, 6.02], [4.013, 9.834, 7.963], [8.026, 9.834, 7.963], [6.018, 2.93, 7.979], [2.004, 2.93, 7.979], [2.006, 8.419, 8.096], [6.02, 8.419, 8.096], [8.025, 4.36, 8.102], [4.011, 4.36, 8.102], [2.002, 1.342, 9.805], [6.016, 1.342, 9.805], [8.022, 11.308, 9.868], [4.009, 11.308, 9.868], [4.012, 5.649, 10.272], [8.025, 5.649, 10.272], [2.005, 7.159, 10.281], [6.018, 7.159, 10.281], [6.013, 2.354, 11.98], [2.0, 2.354, 11.98], [4.01, 10.288, 12.065], [8.022, 10.288, 12.065], [8.023, 3.95, 12.139], [4.01, 3.95, 12.139], [6.014, 8.699, 12.318], [2.0, 8.699, 12.319], [1.998, 0.085, 13.903], [6.011, 0.087, 13.905], [6.017, 3.794, 14.246], [2.003, 3.794, 14.246], [6.015, 7.832, 14.992], [2.001, 7.832, 14.992], [8.02, 5.915, 15.076], [4.007, 5.916, 15.076], [8.023, 1.971, 15.087], [4.011, 1.971, 15.087], [4.007, 9.718, 15.262], [8.02, 9.718, 15.262], [4.012, 2.089, 17.807], [-0.002, 2.09, 17.807], [6.016, 3.986, 17.747], [2.003, 3.985, 17.746], [4.012, 5.881, 17.811], [-0.002, 5.88, 17.811], [6.016, 7.782, 17.795], [2.003, 7.782, 17.795], [2.004, 0.219, 17.86], [6.017, 0.218, 17.86], [-0.0, 9.692, 17.918], [4.012, 9.692, 17.918], [2.018, 7.777, 20.531], [2.017, 4.007, 20.525], [2.018, 0.216, 20.586], [6.031, 7.777, 20.531], [6.03, 4.007, 20.525], [6.031, 0.216, 20.586], [0.007, 9.674, 20.584], [0.007, 5.888, 20.52], [0.006, 2.114, 20.553], [4.02, 9.674, 20.584], [4.02, 5.888, 20.52], [4.02, 2.114, 20.553], [0.014, 5.886, 23.236], [0.014, 2.122, 23.298], [0.014, 9.68, 23.268], [4.028, 5.886, 23.236], [4.027, 2.122, 23.299], [4.028, 9.68, 23.268], [6.03, 7.78, 23.224], [6.03, 4.002, 23.269], [6.03, 0.23, 23.308], [2.017, 7.781, 23.224], [2.017, 4.002, 23.269], [2.017, 0.23, 23.308]]}, "structure_relaxed_in_r2scan": {"lattice_angstrom": [[8.027, 0.0, 0.0], [0.0, 11.351, 0.0], [-1.997, -1.897, 43.837]], "species": ["Sc", "Sc", "Se", "Se", "Se", "Se", "Sc", "Sc", "Se", "Se", "Sc", "Sc", "Se", "Se", "Se", "Se", "Se", "Se", "Sc", "Sc", "Sc", "Sc", "Sc", "Sc", "Ge", "Ge", "Ge", "Ge", "Ge", "Ge", "Ge", "Ge", "Ge", "Ge", "Ge", "Ge", "Ge", "Ge", "Ge", "Ge", "Ge", "Ge", "Ge", "Ge", "Ge", "Ge", "Ge", "Ge", "Ge", "Ge", "Ge", "Ge", "Ge", "Ge", "Ge", "Ge", "Ge", "Ge", "Ge", "Ge", "Ge", "Ge", "Ge", "Ge", "Ge", "Ge", "Ge", "Ge", "Ge", "Ge", "Ge", "Ge", "Ge", "Ge", "Ge", "Ge", "Ge", "Ge", "Ge", "Ge", "Ge", "Ge", "Ge", "Ge", "Ge", "Ge", "Ge", "Ge", "Ge", "Ge", "Ge", "Ge", "Ge", "Ge", "Ge", "Ge", "Ge", "Ge", "Ge", "Ge", "Ge", "Ge", "Ge", "Ge", "Ge", "Ge", "Ge", "Ge", "Ge", "Ge", "Ge", "Ge", "Ge", "Ge", "Ge", "Ge", "Ge", "Ge", "Ge", "Ge", "Ge", "Ge", "Ge", "Ge", "Ge", "Ge", "Ge", "Ge", "Sc", "Sc", "Sc", "Sc", "Sc", "Sc", "Se", "Se", "Se", "Se", "Se", "Se", "Sc", "Sc", "Se", "Se", "Sc", "Sc", "Se", "Se", "Se", "Se", "Sc", "Sc", "Sc", "Sc", "Sc", "Sc", "Sc", "Sc", "Se", "Se", "Se", "Se", "Se", "Se", "Sc", "Sc", "Sc", "Sc", "Sc", "Sc", "Se", "Se", "Se", "Se", "Se", "Se"], "cartesian_positions_angstrom": [[8.026, 9.696, -17.897], [4.013, 9.696, -17.897], [2.006, 0.221, -17.852], [6.02, 0.221, -17.851], [2.006, 7.786, -17.821], [6.019, 7.786, -17.821], [8.026, 5.89, -17.808], [4.013, 5.89, -17.808], [2.006, 3.996, -17.754], [6.02, 3.996, -17.754], [4.013, 2.09, -17.748], [8.026, 2.09, -17.748], [8.027, 9.728, -15.255], [4.013, 9.728, -15.255], [4.014, 1.995, -15.068], [8.028, 1.995, -15.068], [8.026, 5.922, -15.079], [4.012, 5.922, -15.079], [6.02, 7.853, -15.007], [2.006, 7.853, -15.008], [2.009, 3.854, -14.226], [6.022, 3.854, -14.226], [2.007, 0.097, -13.851], [6.02, 0.096, -13.851], [2.007, 8.706, -12.318], [6.02, 8.706, -12.318], [4.014, 3.95, -12.126], [8.028, 3.95, -12.126], [4.013, 10.296, -12.047], [8.027, 10.296, -12.047], [6.02, 2.339, -11.986], [2.007, 2.338, -11.986], [2.006, 7.146, -10.271], [6.02, 7.146, -10.271], [4.013, 5.648, -10.266], [8.026, 5.648, -10.266], [4.013, 11.309, -9.854], [8.027, 11.309, -9.854], [2.007, 1.338, -9.793], [6.02, 1.338, -9.793], [4.014, 4.358, -8.096], [8.027, 4.358, -8.096], [2.007, 8.421, -8.093], [6.02, 8.421, -8.093], [2.007, 2.936, -7.98], [6.02, 2.936, -7.98], [8.027, 9.831, -7.957], [4.014, 9.831, -7.957], [6.02, 7.095, -6.02], [6.02, 1.419, -6.02], [2.007, 7.095, -6.02], [2.007, 1.419, -6.02], [0.0, 0.0, -6.02], [0.0, 5.676, -6.02], [4.013, 0.0, -6.02], [4.013, 5.676, -6.02], [0.0, 9.932, -4.013], [0.0, 4.257, -4.013], [4.013, 9.932, -4.013], [4.013, 4.257, -4.013], [2.007, 2.838, -4.013], [2.007, 8.514, -4.013], [6.02, 2.838, -4.013], [6.02, 8.514, -4.013], [2.007, 1.419, -2.007], [2.007, 7.095, -2.007], [6.02, 1.419, -2.007], [6.02, 7.095, -2.007], [4.013, 5.676, -2.007], [4.013, 0.0, -2.007], [0.0, 5.676, -2.007], [0.0, 0.0, -2.007], [4.013, 4.257, 0.0], [4.013, 9.932, 0.0], [0.0, 4.257, 0.0], [0.0, 9.932, 0.0], [6.02, 8.514, 0.0], [6.02, 2.838, 0.0], [2.007, 8.514, 0.0], [2.007, 2.838, 0.0], [6.02, 7.095, 2.007], [6.02, 1.419, 2.007], [2.007, 7.095, 2.007], [2.007, 1.419, 2.007], [0.0, 0.0, 2.007], [0.0, 5.676, 2.007], [4.013, 0.0, 2.007], [4.013, 5.676, 2.007], [0.0, 9.932, 4.013], [0.0, 4.257, 4.013], [4.013, 9.932, 4.013], [4.013, 4.257, 4.013], [2.007, 2.838, 4.013], [2.007, 8.514, 4.013], [6.02, 2.838, 4.013], [6.02, 8.514, 4.013], [2.007, 1.419, 6.02], [2.007, 7.095, 6.02], [6.02, 1.419, 6.02], [6.02, 7.095, 6.02], [4.013, 5.676, 6.02], [4.013, 0.0, 6.02], [0.0, 5.676, 6.02], [0.0, 0.0, 6.02], [4.012, 9.831, 7.958], [8.025, 9.831, 7.958], [6.019, 2.935, 7.98], [2.006, 2.935, 7.98], [2.005, 8.421, 8.093], [6.019, 8.421, 8.093], [8.025, 4.358, 8.096], [4.012, 4.358, 8.096], [2.004, 1.337, 9.792], [6.018, 1.337, 9.792], [8.024, 11.309, 9.854], [4.011, 11.309, 9.854], [4.011, 5.646, 10.268], [8.025, 5.646, 10.268], [2.005, 7.145, 10.271], [6.018, 7.145, 10.271], [6.017, 2.331, 11.988], [2.003, 2.331, 11.988], [4.011, 10.297, 12.046], [8.024, 10.297, 12.046], [8.024, 3.942, 12.126], [4.011, 3.942, 12.126], [6.017, 8.707, 12.315], [2.004, 8.707, 12.315], [2.003, 0.091, 13.854], [6.016, 0.091, 13.854], [6.019, 3.85, 14.226], [2.005, 3.85, 14.226], [6.018, 7.851, 15.0], [2.005, 7.851, 15.0], [8.025, 5.916, 15.068], [4.012, 5.916, 15.068], [8.026, 1.993, 15.08], [4.013, 1.993, 15.08], [4.012, 9.729, 15.252], [8.025, 9.729, 15.252], [4.013, 2.082, 17.761], [-0.0, 2.082, 17.761], [6.019, 3.986, 17.77], [2.006, 3.986, 17.77], [4.013, 5.887, 17.792], [0.0, 5.887, 17.792], [6.019, 7.78, 17.794], [2.006, 7.78, 17.794], [2.006, 0.219, 17.88], [6.02, 0.219, 17.88], [-0.0, 9.687, 17.894], [4.013, 9.687, 17.894], [2.009, 7.78, 20.534], [2.009, 4.009, 20.573], [2.008, 0.215, 20.619], [6.022, 7.78, 20.534], [6.022, 4.009, 20.573], [6.022, 0.215, 20.619], [0.002, 9.676, 20.577], [0.002, 5.886, 20.525], [0.002, 2.114, 20.542], [4.015, 9.676, 20.577], [4.015, 5.886, 20.525], [4.015, 2.114, 20.542], [0.007, 5.87, 23.249], [0.008, 2.123, 23.281], [0.008, 9.684, 23.259], [4.021, 5.87, 23.249], [4.021, 2.123, 23.281], [4.021, 9.684, 23.259], [6.028, 7.779, 23.241], [6.027, 3.995, 23.295], [6.028, 0.227, 23.332], [2.014, 7.779, 23.241], [2.014, 3.995, 23.295], [2.014, 0.227, 23.332]]}}, {"contact_face": "(100)", "contact_strains_percent": [4.0, -2.0], "area_angstrom2": 91.1, "formula": "Ge104Sc36Se36", "electron_barrier_eV": 0.74, "hole_barrier_eV": -0.09, "interface_energy_J_per_m2": 0.4, "k_mesh": [6, 2, 1], "largest_force_eV_per_angstrom": 0.066, "relaxation_settled": true, "thickest_mixed_layer_angstrom": 0.0, "contact_atoms": 72, "contact_atoms_over_3.6_angstrom_from_the_semiconductors": 54, "structure_from_the_learned_potential": {"lattice_angstrom": [[0.0, 5.676, 0.0], [-16.053, 0.0, 0.0], [5.27, 0.007, 43.84]], "species": ["Sc", "Sc", "Sc", "Se", "Se", "Sc", "Se", "Sc", "Se", "Sc", "Se", "Se", "Se", "Se", "Se", "Se", "Se", "Se", "Sc", "Sc", "Sc", "Sc", "Sc", "Sc", "Ge", "Ge", "Ge", "Ge", "Ge", "Ge", "Ge", "Ge", "Ge", "Ge", "Ge", "Ge", "Ge", "Ge", "Ge", "Ge", "Ge", "Ge", "Ge", "Ge", "Ge", "Ge", "Ge", "Ge", "Ge", "Ge", "Ge", "Ge", "Ge", "Ge", "Ge", "Ge", "Ge", "Ge", "Ge", "Ge", "Ge", "Ge", "Ge", "Ge", "Ge", "Ge", "Ge", "Ge", "Ge", "Ge", "Ge", "Ge", "Ge", "Ge", "Ge", "Ge", "Ge", "Ge", "Ge", "Ge", "Ge", "Ge", "Ge", "Ge", "Ge", "Ge", "Ge", "Ge", "Ge", "Ge", "Ge", "Ge", "Ge", "Ge", "Ge", "Ge", "Ge", "Ge", "Ge", "Ge", "Ge", "Ge", "Ge", "Ge", "Ge", "Ge", "Ge", "Ge", "Ge", "Ge", "Ge", "Ge", "Ge", "Ge", "Ge", "Ge", "Ge", "Ge", "Ge", "Ge", "Ge", "Ge", "Ge", "Ge", "Ge", "Ge", "Ge", "Ge", "Sc", "Sc", "Sc", "Sc", "Sc", "Sc", "Se", "Se", "Se", "Se", "Se", "Se", "Se", "Se", "Se", "Sc", "Sc", "Se", "Se", "Sc", "Se", "Sc", "Sc", "Sc", "Sc", "Sc", "Sc", "Sc", "Sc", "Sc", "Se", "Se", "Se", "Se", "Se", "Se", "Sc", "Sc", "Sc", "Sc", "Sc", "Sc", "Se", "Se", "Se", "Se", "Se", "Se"], "cartesian_positions_angstrom": [[-14.634, 3.611, -17.925], [-3.936, 3.554, -17.921], [-9.291, 3.608, -17.918], [-3.936, 0.728, -17.838], [-14.64, 0.761, -17.824], [-11.962, 0.736, -17.865], [-9.287, 0.76, -17.808], [-6.608, 0.761, -17.84], [-11.964, 3.574, -17.783], [-1.261, 0.759, -17.824], [-6.615, 3.596, -17.754], [-1.259, 3.592, -17.753], [-3.936, 3.59, -15.269], [-14.621, 3.576, -15.258], [-9.303, 3.583, -15.251], [-11.963, 0.642, -15.137], [-6.62, 0.801, -15.082], [-1.251, 0.778, -15.064], [-1.255, 3.652, -14.587], [-6.606, 3.716, -14.575], [-11.969, 3.323, -14.501], [-9.275, 0.571, -14.196], [-14.652, 0.495, -14.152], [-3.966, 1.275, -13.85], [-8.143, 4.309, -12.204], [-9.99, 2.568, -12.194], [-15.902, 4.272, -12.188], [-14.07, 2.52, -12.17], [-2.176, 2.961, -12.109], [-5.837, 2.953, -12.101], [-4.01, 4.693, -12.095], [-12.064, 4.152, -12.049], [-8.004, 5.653, -10.118], [-0.016, 5.641, -10.116], [-1.988, 1.512, -10.084], [-10.042, 1.356, -10.067], [-6.032, 1.518, -10.073], [-14.033, 1.338, -10.04], [-12.035, 5.568, -10.032], [-4.012, 0.129, -9.957], [-10.018, 2.799, -8.057], [-14.058, 2.802, -8.051], [-8.031, 4.282, -8.055], [0.003, 4.276, -8.052], [-1.991, 2.862, -8.025], [-4.01, 4.286, -8.03], [-6.034, 2.871, -8.021], [-12.035, 4.201, -8.005], [-14.047, 1.419, -6.02], [-10.033, 1.419, -6.02], [-6.02, 1.419, -6.02], [-2.007, 1.419, -6.02], [-12.04, 0.0, -6.02], [-8.027, 0.0, -6.02], [-4.013, 0.0, -6.02], [0.0, 0.0, -6.02], [-12.04, 4.257, -4.013], [-8.027, 4.257, -4.013], [-4.013, 4.257, -4.013], [0.0, 4.257, -4.013], [-10.033, 2.838, -4.013], [-6.02, 2.838, -4.013], [-2.007, 2.838, -4.013], [-14.047, 2.838, -4.013], [-10.033, 1.419, -2.007], [-6.02, 1.419, -2.007], [-2.007, 1.419, -2.007], [-14.047, 1.419, -2.007], [-8.027, 0.0, -2.007], [-4.013, 0.0, -2.007], [0.0, 0.0, -2.007], [-12.04, 0.0, -2.007], [-8.027, 4.257, 0.0], [-4.013, 4.257, 0.0], [0.0, 4.257, 0.0], [-12.04, 4.257, 0.0], [-6.02, 2.838, 0.0], [-2.007, 2.838, 0.0], [-14.047, 2.838, 0.0], [-10.033, 2.838, 0.0], [-6.02, 1.419, 2.007], [-2.007, 1.419, 2.007], [-14.047, 1.419, 2.007], [-10.033, 1.419, 2.007], [-4.013, 0.0, 2.007], [0.0, 0.0, 2.007], [-12.04, 0.0, 2.007], [-8.027, 0.0, 2.007], [-4.013, 4.257, 4.013], [0.0, 4.257, 4.013], [-12.04, 4.257, 4.013], [-8.027, 4.257, 4.013], [-2.007, 2.838, 4.013], [-14.047, 2.838, 4.013], [-10.033, 2.838, 4.013], [-6.02, 2.838, 4.013], [-2.007, 1.419, 6.02], [-14.047, 1.419, 6.02], [-10.033, 1.419, 6.02], [-6.02, 1.419, 6.02], [0.0, 0.0, 6.02], [-12.04, 0.0, 6.02], [-8.027, 0.0, 6.02], [-4.013, 0.0, 6.02], [-4.016, 4.199, 8.005], [-12.042, 4.283, 8.028], [-10.021, 2.866, 8.022], [-14.064, 2.864, 8.023], [-0.005, 4.276, 8.052], [-8.025, 4.277, 8.053], [-1.996, 2.798, 8.055], [-6.036, 2.798, 8.055], [-12.044, 0.133, 9.95], [-4.017, 5.561, 10.036], [-2.019, 1.336, 10.05], [-6.013, 1.341, 10.054], [-10.021, 1.515, 10.077], [-14.066, 1.513, 10.077], [-8.052, 5.643, 10.118], [-16.034, 5.638, 10.119], [-4.011, 4.133, 12.047], [-12.046, 4.688, 12.08], [-10.22, 2.956, 12.104], [-13.868, 2.951, 12.104], [-1.977, 2.53, 12.177], [-6.062, 2.538, 12.181], [-7.899, 4.283, 12.194], [-0.139, 4.275, 12.195], [-12.054, 1.25, 13.862], [-1.336, 0.521, 14.17], [-6.715, 0.527, 14.17], [-4.024, 3.313, 14.503], [-9.375, 3.663, 14.587], [-14.729, 3.668, 14.587], [-14.738, 0.779, 15.075], [-9.374, 0.774, 15.074], [-4.028, 0.632, 15.137], [-6.687, 3.568, 15.25], [-1.369, 3.57, 15.254], [-12.055, 3.584, 15.265], [-14.733, 3.586, 17.757], [-9.377, 3.583, 17.755], [-4.028, 3.565, 17.783], [-9.38, 0.748, 17.835], [-14.728, 0.751, 17.837], [-6.705, 0.75, 17.81], [-1.352, 0.752, 17.818], [-4.027, 0.729, 17.868], [-12.055, 0.721, 17.837], [-12.053, 3.548, 17.92], [-1.355, 3.6, 17.924], [-6.697, 3.599, 17.918], [-4.023, 3.578, 20.539], [-1.347, 0.738, 20.568], [-9.374, 3.58, 20.524], [-6.698, 0.732, 20.557], [-14.725, 3.578, 20.526], [-12.05, 0.746, 20.578], [-1.348, 3.579, 20.6], [-14.728, 0.741, 20.543], [-6.701, 3.574, 20.59], [-4.024, 0.739, 20.564], [-12.052, 3.58, 20.598], [-9.376, 0.742, 20.543], [-4.02, 0.745, 23.282], [-1.344, 3.593, 23.314], [-9.371, 0.745, 23.266], [-6.695, 3.59, 23.299], [-14.722, 0.758, 23.262], [-12.046, 3.59, 23.313], [-1.347, 0.753, 23.296], [-14.724, 3.59, 23.244], [-6.698, 0.748, 23.28], [-4.021, 3.585, 23.251], [-12.048, 0.751, 23.304], [-9.375, 3.585, 23.241]]}, "structure_relaxed_in_r2scan": {"lattice_angstrom": [[0.0, 5.676, 0.0], [-16.053, 0.0, 0.0], [5.264, 0.001, 43.788]], "species": ["Sc", "Sc", "Sc", "Se", "Se", "Sc", "Se", "Sc", "Se", "Sc", "Se", "Se", "Se", "Se", "Se", "Se", "Se", "Se", "Sc", "Sc", "Sc", "Sc", "Sc", "Sc", "Ge", "Ge", "Ge", "Ge", "Ge", "Ge", "Ge", "Ge", "Ge", "Ge", "Ge", "Ge", "Ge", "Ge", "Ge", "Ge", "Ge", "Ge", "Ge", "Ge", "Ge", "Ge", "Ge", "Ge", "Ge", "Ge", "Ge", "Ge", "Ge", "Ge", "Ge", "Ge", "Ge", "Ge", "Ge", "Ge", "Ge", "Ge", "Ge", "Ge", "Ge", "Ge", "Ge", "Ge", "Ge", "Ge", "Ge", "Ge", "Ge", "Ge", "Ge", "Ge", "Ge", "Ge", "Ge", "Ge", "Ge", "Ge", "Ge", "Ge", "Ge", "Ge", "Ge", "Ge", "Ge", "Ge", "Ge", "Ge", "Ge", "Ge", "Ge", "Ge", "Ge", "Ge", "Ge", "Ge", "Ge", "Ge", "Ge", "Ge", "Ge", "Ge", "Ge", "Ge", "Ge", "Ge", "Ge", "Ge", "Ge", "Ge", "Ge", "Ge", "Ge", "Ge", "Ge", "Ge", "Ge", "Ge", "Ge", "Ge", "Ge", "Ge", "Ge", "Ge", "Sc", "Sc", "Sc", "Sc", "Sc", "Sc", "Se", "Se", "Se", "Se", "Se", "Se", "Se", "Se", "Se", "Sc", "Sc", "Se", "Se", "Sc", "Se", "Sc", "Sc", "Sc", "Sc", "Sc", "Sc", "Sc", "Sc", "Sc", "Se", "Se", "Se", "Se", "Se", "Se", "Sc", "Sc", "Sc", "Sc", "Sc", "Sc", "Se", "Se", "Se", "Se", "Se", "Se"], "cartesian_positions_angstrom": [[-14.634, 3.605, -17.91], [-3.938, 3.558, -17.905], [-9.293, 3.601, -17.912], [-3.937, 0.735, -17.82], [-14.641, 0.758, -17.788], [-11.964, 0.723, -17.842], [-9.287, 0.757, -17.78], [-6.609, 0.759, -17.829], [-11.964, 3.572, -17.766], [-1.265, 0.757, -17.817], [-6.615, 3.595, -17.744], [-1.26, 3.592, -17.741], [-3.94, 3.614, -15.248], [-14.632, 3.568, -15.242], [-9.294, 3.578, -15.247], [-11.966, 0.652, -15.107], [-6.601, 0.806, -15.064], [-1.279, 0.786, -15.045], [-1.28, 3.666, -14.549], [-6.594, 3.711, -14.539], [-11.966, 3.376, -14.532], [-9.259, 0.624, -14.231], [-14.677, 0.551, -14.191], [-3.956, 1.233, -13.908], [-8.123, 4.31, -12.192], [-9.987, 2.551, -12.194], [-15.917, 4.274, -12.174], [-14.08, 2.492, -12.167], [-2.191, 2.945, -12.095], [-5.812, 2.938, -12.085], [-4.005, 4.723, -12.091], [-12.078, 4.141, -12.06], [-7.998, 5.654, -10.098], [-0.022, 5.639, -10.091], [-1.991, 1.507, -10.059], [-10.046, 1.352, -10.057], [-6.026, 1.512, -10.05], [-14.034, 1.332, -10.024], [-12.038, 5.561, -10.033], [-4.011, 0.124, -9.936], [-10.02, 2.801, -8.05], [-14.056, 2.805, -8.042], [-8.03, 4.277, -8.043], [0.001, 4.269, -8.037], [-1.988, 2.863, -8.013], [-4.01, 4.275, -8.017], [-6.036, 2.873, -8.01], [-12.035, 4.201, -8.003], [-14.047, 1.419, -6.02], [-10.033, 1.419, -6.02], [-6.02, 1.419, -6.02], [-2.007, 1.419, -6.02], [-12.04, 0.0, -6.02], [-8.027, 0.0, -6.02], [-4.013, 0.0, -6.02], [0.0, 0.0, -6.02], [-12.04, 4.257, -4.013], [-8.027, 4.257, -4.013], [-4.013, 4.257, -4.013], [0.0, 4.257, -4.013], [-10.033, 2.838, -4.013], [-6.02, 2.838, -4.013], [-2.007, 2.838, -4.013], [-14.047, 2.838, -4.013], [-10.033, 1.419, -2.007], [-6.02, 1.419, -2.007], [-2.007, 1.419, -2.007], [-14.047, 1.419, -2.007], [-8.027, 0.0, -2.007], [-4.013, 0.0, -2.007], [0.0, 0.0, -2.007], [-12.04, 0.0, -2.007], [-8.027, 4.257, 0.0], [-4.013, 4.257, 0.0], [0.0, 4.257, 0.0], [-12.04, 4.257, 0.0], [-6.02, 2.838, 0.0], [-2.007, 2.838, 0.0], [-14.047, 2.838, 0.0], [-10.033, 2.838, 0.0], [-6.02, 1.419, 2.007], [-2.007, 1.419, 2.007], [-14.047, 1.419, 2.007], [-10.033, 1.419, 2.007], [-4.013, 0.0, 2.007], [0.0, 0.0, 2.007], [-12.04, 0.0, 2.007], [-8.027, 0.0, 2.007], [-4.013, 4.257, 4.013], [0.0, 4.257, 4.013], [-12.04, 4.257, 4.013], [-8.027, 4.257, 4.013], [-2.007, 2.838, 4.013], [-14.047, 2.838, 4.013], [-10.033, 2.838, 4.013], [-6.02, 2.838, 4.013], [-2.007, 1.419, 6.02], [-14.047, 1.419, 6.02], [-10.033, 1.419, 6.02], [-6.02, 1.419, 6.02], [0.0, 0.0, 6.02], [-12.04, 0.0, 6.02], [-8.027, 0.0, 6.02], [-4.013, 0.0, 6.02], [-4.016, 4.198, 8.004], [-12.042, 4.274, 8.018], [-10.018, 2.867, 8.014], [-14.066, 2.866, 8.013], [-0.003, 4.272, 8.041], [-8.026, 4.273, 8.042], [-1.997, 2.801, 8.048], [-6.034, 2.801, 8.049], [-12.043, 0.122, 9.938], [-4.016, 5.557, 10.035], [-2.022, 1.337, 10.043], [-6.01, 1.34, 10.047], [-10.026, 1.508, 10.057], [-14.06, 1.508, 10.058], [-8.056, 5.643, 10.101], [-16.03, 5.641, 10.099], [-4.011, 4.135, 12.062], [-12.045, 4.72, 12.093], [-10.238, 2.935, 12.096], [-13.852, 2.935, 12.097], [-1.971, 2.512, 12.185], [-6.064, 2.519, 12.189], [-7.915, 4.289, 12.192], [-0.122, 4.284, 12.188], [-12.051, 1.222, 13.923], [-1.315, 0.578, 14.219], [-6.738, 0.587, 14.225], [-4.026, 3.369, 14.534], [-9.397, 3.686, 14.55], [-14.71, 3.68, 14.549], [-14.714, 0.79, 15.066], [-9.393, 0.791, 15.068], [-4.026, 0.646, 15.119], [-6.695, 3.568, 15.255], [-1.358, 3.568, 15.256], [-12.054, 3.609, 15.258], [-14.731, 3.589, 17.76], [-9.376, 3.589, 17.759], [-4.026, 3.568, 17.783], [-9.381, 0.752, 17.84], [-14.725, 0.754, 17.839], [-6.704, 0.751, 17.798], [-1.349, 0.753, 17.804], [-4.027, 0.719, 17.855], [-12.053, 0.731, 17.837], [-12.054, 3.554, 17.918], [-1.356, 3.598, 17.925], [-6.697, 3.596, 17.923], [-4.027, 3.599, 20.578], [-1.349, 0.734, 20.595], [-9.376, 3.587, 20.574], [-6.701, 0.732, 20.589], [-14.728, 3.576, 20.575], [-12.053, 0.752, 20.602], [-1.35, 3.578, 20.569], [-14.728, 0.742, 20.517], [-6.702, 3.577, 20.564], [-4.025, 0.753, 20.53], [-12.052, 3.586, 20.565], [-9.377, 0.748, 20.52], [-4.025, 0.735, 23.217], [-1.349, 3.589, 23.234], [-9.376, 0.733, 23.21], [-6.699, 3.602, 23.228], [-14.726, 0.755, 23.206], [-12.051, 3.577, 23.232], [-1.35, 0.75, 23.284], [-14.726, 3.589, 23.24], [-6.701, 0.755, 23.274], [-4.024, 3.58, 23.239], [-12.05, 0.743, 23.292], [-9.376, 3.578, 23.238]]}}, {"contact_face": "(110)", "contact_strains_percent": [4.0, 4.0], "area_angstrom2": 45.6, "formula": "Ge52Sc12Se14", "electron_barrier_eV": 0.42, "hole_barrier_eV": 0.24, "interface_energy_J_per_m2": 0.39, "k_mesh": [4, 4, 1], "largest_force_eV_per_angstrom": 0.061, "relaxation_settled": true, "thickest_mixed_layer_angstrom": 0.0, "contact_atoms": 26, "contact_atoms_over_3.6_angstrom_from_the_semiconductors": 20, "structure_from_the_learned_potential": {"lattice_angstrom": [[4.013, 5.676, 0.0], [-4.013, 5.676, 0.0], [-0.006, 5.664, 39.526]], "species": ["Se", "Se", "Sc", "Sc", "Se", "Se", "Sc", "Ge", "Ge", "Ge", "Ge", "Ge", "Ge", "Ge", "Ge", "Ge", "Ge", "Ge", "Ge", "Ge", "Ge", "Ge", "Ge", "Ge", "Ge", "Ge", "Ge", "Ge", "Ge", "Ge", "Ge", "Ge", "Ge", "Ge", "Ge", "Ge", "Ge", "Ge", "Ge", "Ge", "Ge", "Ge", "Ge", "Ge", "Ge", "Ge", "Ge", "Ge", "Ge", "Ge", "Ge", "Ge", "Ge", "Ge", "Ge", "Ge", "Ge", "Ge", "Ge", "Sc", "Se", "Se", "Sc", "Sc", "Se", "Se", "Sc", "Sc", "Se", "Se", "Sc", "Sc", "Se", "Se", "Sc", "Sc", "Se", "Se"], "cartesian_positions_angstrom": [[-2.016, 8.05, -16.047], [2.019, 8.05, -16.045], [-1.992, 5.184, -15.962], [1.994, 5.19, -15.963], [0.001, 11.045, -14.17], [0.002, 5.214, -14.148], [0.004, 2.418, -14.167], [-2.037, 8.312, -12.231], [2.046, 8.316, -12.234], [0.004, 9.724, -12.006], [0.007, 4.149, -11.787], [2.044, 7.123, -10.082], [-2.04, 7.122, -10.08], [0.001, 11.315, -10.075], [0.002, 5.772, -9.958], [2.016, 8.506, -8.039], [-2.014, 8.506, -8.038], [0.002, 9.926, -8.042], [0.002, 4.263, -8.022], [-2.007, 7.095, -6.02], [2.007, 7.095, -6.02], [-4.013, 5.676, -6.02], [0.0, 5.676, -6.02], [0.0, 9.932, -4.013], [0.0, 4.257, -4.013], [-2.007, 8.514, -4.013], [-2.007, 2.838, -4.013], [-2.007, 7.095, -2.007], [2.007, 7.095, -2.007], [-4.013, 5.676, -2.007], [0.0, 5.676, -2.007], [0.0, 9.932, 0.0], [0.0, 4.257, 0.0], [-2.007, 8.514, 0.0], [-2.007, 2.838, 0.0], [-2.007, 7.095, 2.007], [2.007, 7.095, 2.007], [-4.013, 5.676, 2.007], [0.0, 5.676, 2.007], [0.0, 9.932, 4.013], [0.0, 4.257, 4.013], [-2.007, 8.514, 4.013], [-2.007, 2.838, 4.013], [-2.007, 7.095, 6.02], [2.007, 7.095, 6.02], [-4.013, 5.676, 6.02], [0.0, 5.676, 6.02], [-0.002, 9.939, 8.022], [-0.002, 4.249, 8.044], [1.995, 8.506, 8.037], [-2.0, 8.505, 8.038], [-0.003, 0.097, 9.959], [-0.002, 5.638, 10.077], [1.968, 7.123, 10.079], [-1.973, 7.121, 10.081], [-0.001, 9.819, 11.783], [-0.002, 4.039, 12.002], [-1.972, 8.31, 12.231], [1.969, 8.308, 12.232], [-0.003, 8.079, 14.17], [-0.003, 10.871, 14.148], [-0.005, 5.356, 14.17], [2.016, 5.168, 15.961], [-2.024, 5.171, 15.96], [-2.001, 8.033, 16.046], [1.993, 8.034, 16.046], [-0.004, 2.383, 17.897], [-0.002, 8.061, 17.927], [-0.006, 5.201, 17.868], [-0.007, 10.894, 17.871], [2.0, 5.202, 19.76], [-2.01, 5.202, 19.76], [2.017, 8.04, 19.764], [-2.028, 8.041, 19.763], [-0.002, 2.389, 21.624], [-0.005, 8.066, 21.596], [-0.007, 5.204, 21.658], [-0.007, 10.898, 21.655]]}, "structure_relaxed_in_r2scan": {"lattice_angstrom": [[4.013, 5.676, 0.0], [-4.013, 5.676, 0.0], [-0.009, 5.681, 39.485]], "species": ["Se", "Se", "Sc", "Sc", "Se", "Se", "Sc", "Ge", "Ge", "Ge", "Ge", "Ge", "Ge", "Ge", "Ge", "Ge", "Ge", "Ge", "Ge", "Ge", "Ge", "Ge", "Ge", "Ge", "Ge", "Ge", "Ge", "Ge", "Ge", "Ge", "Ge", "Ge", "Ge", "Ge", "Ge", "Ge", "Ge", "Ge", "Ge", "Ge", "Ge", "Ge", "Ge", "Ge", "Ge", "Ge", "Ge", "Ge", "Ge", "Ge", "Ge", "Ge", "Ge", "Ge", "Ge", "Ge", "Ge", "Ge", "Ge", "Sc", "Se", "Se", "Sc", "Sc", "Se", "Se", "Sc", "Sc", "Se", "Se", "Sc", "Sc", "Se", "Se", "Sc", "Sc", "Se", "Se"], "cartesian_positions_angstrom": [[-2.009, 8.055, -16.023], [2.012, 8.055, -16.022], [-1.987, 5.203, -15.916], [1.99, 5.203, -15.916], [0.001, 11.043, -14.127], [0.002, 5.207, -14.11], [0.002, 2.421, -14.159], [-2.031, 8.324, -12.21], [2.035, 8.324, -12.21], [0.002, 9.722, -11.963], [0.002, 4.108, -11.732], [2.045, 7.121, -10.062], [-2.043, 7.121, -10.063], [0.001, 11.319, -10.055], [0.001, 5.773, -9.962], [2.018, 8.503, -8.034], [-2.017, 8.502, -8.034], [0.001, 9.92, -8.034], [0.001, 4.264, -8.017], [-2.007, 7.095, -6.02], [2.007, 7.095, -6.02], [-4.013, 5.676, -6.02], [0.0, 5.676, -6.02], [0.0, 9.932, -4.013], [0.0, 4.257, -4.013], [-2.007, 8.514, -4.013], [-2.007, 2.838, -4.013], [-2.007, 7.095, -2.007], [2.007, 7.095, -2.007], [-4.013, 5.676, -2.007], [0.0, 5.676, -2.007], [0.0, 9.932, 0.0], [0.0, 4.257, 0.0], [-2.007, 8.514, 0.0], [-2.007, 2.838, 0.0], [-2.007, 7.095, 2.007], [2.007, 7.095, 2.007], [-4.013, 5.676, 2.007], [0.0, 5.676, 2.007], [0.0, 9.932, 4.013], [0.0, 4.257, 4.013], [-2.007, 8.514, 4.013], [-2.007, 2.838, 4.013], [-2.007, 7.095, 6.02], [2.007, 7.095, 6.02], [-4.013, 5.676, 6.02], [0.0, 5.676, 6.02], [-0.002, 9.939, 8.018], [-0.002, 4.243, 8.035], [1.994, 8.502, 8.035], [-1.998, 8.502, 8.035], [-0.003, 0.097, 9.963], [-0.003, 5.641, 10.056], [1.966, 7.12, 10.063], [-1.972, 7.12, 10.062], [-0.005, 9.781, 11.732], [-0.005, 4.043, 11.964], [-1.984, 8.322, 12.211], [1.975, 8.321, 12.212], [-0.006, 8.091, 14.164], [-0.006, 10.875, 14.116], [-0.006, 5.362, 14.132], [2.018, 5.198, 15.923], [-2.031, 5.198, 15.923], [-2.009, 8.051, 16.03], [1.996, 8.051, 16.031], [-0.007, 2.338, 17.897], [-0.007, 8.042, 17.921], [-0.007, 5.193, 17.852], [-0.007, 10.877, 17.846], [2.022, 5.228, 19.748], [-2.037, 5.229, 19.748], [2.013, 8.052, 19.748], [-2.028, 8.052, 19.748], [-0.007, 2.342, 21.598], [-0.007, 8.045, 21.575], [-0.007, 5.198, 21.642], [-0.008, 10.882, 21.649]]}}, {"contact_face": "(111)", "contact_strains_percent": [6.1, -5.0], "area_angstrom2": 91.1, "formula": "Ge112Sc29Se28", "electron_barrier_eV": 0.78, "hole_barrier_eV": -0.12, "interface_energy_J_per_m2": 0.48, "k_mesh": [4, 2, 1], "largest_force_eV_per_angstrom": 0.04, "relaxation_settled": true, "thickest_mixed_layer_angstrom": 0.0, "contact_atoms": 57, "contact_atoms_over_3.6_angstrom_from_the_semiconductors": 45, "structure_from_the_learned_potential": {"lattice_angstrom": [[4.013, 5.676, 0.0], [-12.04, 5.676, 0.0], [0.292, -3.677, 42.499]], "species": ["Sc", "Sc", "Sc", "Sc", "Sc", "Sc", "Sc", "Se", "Se", "Se", "Se", "Se", "Se", "Se", "Sc", "Sc", "Sc", "Sc", "Ge", "Ge", "Ge", "Ge", "Ge", "Ge", "Ge", "Ge", "Ge", "Ge", "Ge", "Ge", "Ge", "Ge", "Ge", "Ge", "Ge", "Ge", "Ge", "Ge", "Ge", "Ge", "Ge", "Ge", "Ge", "Ge", "Ge", "Ge", "Ge", "Ge", "Ge", "Ge", "Ge", "Ge", "Ge", "Ge", "Ge", "Ge", "Ge", "Ge", "Ge", "Ge", "Ge", "Ge", "Ge", "Ge", "Ge", "Ge", "Ge", "Ge", "Ge", "Ge", "Ge", "Ge", "Ge", "Ge", "Ge", "Ge", "Ge", "Ge", "Ge", "Ge", "Ge", "Ge", "Ge", "Ge", "Ge", "Ge", "Ge", "Ge", "Ge", "Ge", "Ge", "Ge", "Ge", "Ge", "Ge", "Ge", "Ge", "Ge", "Ge", "Ge", "Ge", "Ge", "Ge", "Ge", "Ge", "Ge", "Ge", "Ge", "Ge", "Ge", "Ge", "Ge", "Ge", "Ge", "Ge", "Ge", "Ge", "Ge", "Ge", "Ge", "Ge", "Ge", "Ge", "Ge", "Ge", "Ge", "Ge", "Ge", "Ge", "Ge", "Sc", "Sc", "Sc", "Sc", "Se", "Se", "Se", "Se", "Se", "Se", "Se", "Sc", "Sc", "Sc", "Sc", "Sc", "Sc", "Sc", "Se", "Se", "Se", "Se", "Se", "Se", "Se", "Sc", "Sc", "Sc", "Sc", "Sc", "Sc", "Sc", "Se", "Se", "Se", "Se", "Se", "Se", "Se"], "cartesian_positions_angstrom": [[-8.142, 7.082, -17.158], [-1.853, 6.23, -17.16], [-2.366, 2.194, -17.159], [-5.285, 4.621, -17.101], [-4.71, 8.791, -17.06], [-11.544, 5.46, -17.026], [0.979, 3.706, -17.013], [-3.088, 4.349, -15.641], [0.29, 6.037, -15.616], [-2.565, 8.361, -15.556], [-9.361, 5.29, -15.548], [-5.965, 6.802, -15.538], [-8.855, 9.215, -15.507], [-0.302, 1.818, -15.505], [-4.268, 2.56, -14.071], [2.283, 5.65, -13.834], [-8.1, 7.067, -13.687], [-4.093, 7.191, -13.534], [0.101, 4.285, -12.345], [-2.011, 2.767, -12.299], [-8.018, 4.492, -12.249], [-10.013, 8.323, -12.168], [-4.029, 4.519, -12.166], [-6.054, 8.562, -12.164], [-8.075, 10.037, -12.123], [-2.061, 8.541, -12.03], [0.036, 5.592, -10.18], [-2.013, 1.455, -10.152], [-6.045, 7.156, -10.081], [-8.042, 5.656, -10.05], [-1.96, 7.089, -10.038], [4.007, 5.673, -10.037], [-10.037, 7.112, -10.026], [-4.02, 5.712, -10.02], [-1.999, 2.819, -8.073], [-0.005, 4.28, -8.067], [-6.027, 8.526, -8.026], [-1.992, 8.501, -8.024], [-8.013, 4.252, -8.032], [-4.004, 4.252, -8.03], [1.994, 2.843, -8.02], [-8.041, 9.944, -8.024], [-6.02, 7.095, -6.02], [-2.007, 7.095, -6.02], [-10.033, 7.095, -6.02], [-2.007, 1.419, -6.02], [-8.027, 5.676, -6.02], [-4.013, 5.676, -6.02], [0.0, 0.0, -6.02], [0.0, 5.676, -6.02], [-8.027, 4.257, -4.013], [-4.013, 4.257, -4.013], [-8.027, 9.932, -4.013], [0.0, 4.257, -4.013], [-6.02, 8.514, -4.013], [-6.02, 2.838, -4.013], [2.007, 2.838, -4.013], [-2.007, 2.838, -4.013], [-6.02, 7.095, -2.007], [-2.007, 7.095, -2.007], [-10.033, 7.095, -2.007], [-2.007, 1.419, -2.007], [-8.027, 5.676, -2.007], [-4.013, 5.676, -2.007], [0.0, 0.0, -2.007], [0.0, 5.676, -2.007], [-8.027, 4.257, 0.0], [-4.013, 4.257, 0.0], [-8.027, 9.932, 0.0], [0.0, 4.257, 0.0], [-6.02, 8.514, 0.0], [-6.02, 2.838, 0.0], [2.007, 2.838, 0.0], [-2.007, 2.838, 0.0], [-6.02, 7.095, 2.007], [-2.007, 7.095, 2.007], [-10.033, 7.095, 2.007], [-2.007, 1.419, 2.007], [-8.027, 5.676, 2.007], [-4.013, 5.676, 2.007], [0.0, 0.0, 2.007], [0.0, 5.676, 2.007], [-8.027, 4.257, 4.013], [-4.013, 4.257, 4.013], [-8.027, 9.932, 4.013], [0.0, 4.257, 4.013], [-6.02, 8.514, 4.013], [-6.02, 2.838, 4.013], [2.007, 2.838, 4.013], [-2.007, 2.838, 4.013], [-6.02, 7.095, 6.02], [-2.007, 7.095, 6.02], [-10.033, 7.095, 6.02], [-2.007, 1.419, 6.02], [-8.027, 5.676, 6.02], [-4.013, 5.676, 6.02], [0.0, 0.0, 6.02], [0.0, 5.676, 6.02], [0.007, 4.251, 8.024], [-6.032, 8.52, 8.023], [-8.032, 4.26, 8.035], [-4.017, 4.261, 8.036], [-2.005, 2.836, 8.027], [-2.01, 8.507, 8.04], [-8.036, 9.946, 8.055], [-10.031, 8.492, 8.062], [-6.039, 7.112, 10.03], [0.013, 5.659, 10.03], [-1.999, 1.415, 10.031], [-4.032, 5.686, 10.045], [-8.034, 5.678, 10.048], [-2.0, 7.076, 10.046], [-8.029, 11.331, 10.102], [-10.043, 7.1, 10.114], [-8.021, 4.215, 12.033], [-2.011, 2.83, 12.03], [-6.07, 8.516, 12.052], [0.005, 4.261, 12.049], [-4.005, 4.284, 12.063], [-1.981, 8.447, 12.1], [-10.03, 8.475, 12.182], [-8.067, 10.015, 12.211], [-5.967, 7.062, 14.039], [0.058, 5.567, 14.138], [-2.032, 1.612, 14.164], [-8.01, 5.404, 14.179], [-1.971, 7.034, 14.177], [-4.026, 5.436, 14.265], [-10.034, 7.155, 14.323], [3.899, 5.653, 14.372], [-3.928, 8.4, 15.554], [-3.93, 2.861, 15.707], [1.722, 4.25, 15.864], [-7.771, 7.349, 16.087], [0.829, 6.367, 17.521], [0.3, 2.407, 17.522], [-6.075, 3.107, 17.555], [-2.675, 4.618, 17.563], [-5.462, 7.214, 17.572], [-8.317, 9.544, 17.633], [-8.953, 5.554, 17.653], [-0.494, 4.445, 19.043], [-0.979, 0.521, 19.029], [-3.317, 6.796, 19.078], [-6.755, 5.286, 19.116], [-9.674, 7.708, 19.174], [-6.17, 9.35, 19.172], [-3.9, 2.821, 19.171], [-10.938, 5.813, 20.73], [-7.461, 7.428, 20.712], [-1.718, 2.572, 20.706], [1.704, 4.264, 20.663], [-4.616, 5.004, 20.712], [-1.175, 6.602, 20.695], [-4.001, 9.037, 20.68], [1.001, 6.382, 22.268], [0.471, 2.347, 22.245], [-5.873, 3.114, 22.255], [-2.446, 4.721, 22.244], [-8.733, 5.522, 22.243], [-5.287, 7.183, 22.269], [-8.204, 9.558, 22.268], [3.203, 6.09, 23.788], [-9.439, 7.639, 23.853], [-3.736, 2.869, 23.838], [-0.275, 4.477, 23.806], [-6.561, 5.302, 23.824], [-3.12, 6.901, 23.805], [-6.018, 9.333, 23.811]]}, "structure_relaxed_in_r2scan": {"lattice_angstrom": [[4.013, 5.676, 0.0], [-12.04, 5.676, 0.0], [0.277, -3.698, 42.509]], "species": ["Sc", "Sc", "Sc", "Sc", "Sc", "Sc", "Sc", "Se", "Se", "Se", "Se", "Se", "Se", "Se", "Sc", "Sc", "Sc", "Sc", "Ge", "Ge", "Ge", "Ge", "Ge", "Ge", "Ge", "Ge", "Ge", "Ge", "Ge", "Ge", "Ge", "Ge", "Ge", "Ge", "Ge", "Ge", "Ge", "Ge", "Ge", "Ge", "Ge", "Ge", "Ge", "Ge", "Ge", "Ge", "Ge", "Ge", "Ge", "Ge", "Ge", "Ge", "Ge", "Ge", "Ge", "Ge", "Ge", "Ge", "Ge", "Ge", "Ge", "Ge", "Ge", "Ge", "Ge", "Ge", "Ge", "Ge", "Ge", "Ge", "Ge", "Ge", "Ge", "Ge", "Ge", "Ge", "Ge", "Ge", "Ge", "Ge", "Ge", "Ge", "Ge", "Ge", "Ge", "Ge", "Ge", "Ge", "Ge", "Ge", "Ge", "Ge", "Ge", "Ge", "Ge", "Ge", "Ge", "Ge", "Ge", "Ge", "Ge", "Ge", "Ge", "Ge", "Ge", "Ge", "Ge", "Ge", "Ge", "Ge", "Ge", "Ge", "Ge", "Ge", "Ge", "Ge", "Ge", "Ge", "Ge", "Ge", "Ge", "Ge", "Ge", "Ge", "Ge", "Ge", "Ge", "Ge", "Ge", "Ge", "Sc", "Sc", "Sc", "Sc", "Se", "Se", "Se", "Se", "Se", "Se", "Se", "Sc", "Sc", "Sc", "Sc", "Sc", "Sc", "Sc", "Se", "Se", "Se", "Se", "Se", "Se", "Se", "Sc", "Sc", "Sc", "Sc", "Sc", "Sc", "Sc", "Se", "Se", "Se", "Se", "Se", "Se", "Se"], "cartesian_positions_angstrom": [[-8.149, 7.102, -17.12], [-1.859, 6.217, -17.135], [-2.353, 2.203, -17.134], [-5.304, 4.629, -17.073], [-4.703, 8.795, -17.045], [-11.542, 5.467, -17.005], [0.955, 3.726, -16.989], [-3.088, 4.348, -15.634], [0.29, 6.048, -15.599], [-2.564, 8.373, -15.545], [-9.372, 5.293, -15.529], [-5.967, 6.801, -15.517], [-8.864, 9.221, -15.507], [-0.311, 1.82, -15.498], [-4.276, 2.559, -14.065], [2.232, 5.592, -13.783], [-8.072, 7.027, -13.615], [-4.095, 7.217, -13.494], [0.075, 4.287, -12.318], [-2.021, 2.75, -12.302], [-8.017, 4.469, -12.228], [-10.003, 8.348, -12.192], [-4.043, 4.508, -12.152], [-6.054, 8.558, -12.14], [-8.028, 10.059, -12.133], [-2.054, 8.546, -12.013], [0.031, 5.593, -10.155], [-2.016, 1.447, -10.135], [-6.039, 7.139, -10.06], [-8.04, 5.654, -10.029], [-1.962, 7.08, -10.028], [4.018, 5.678, -10.029], [-10.03, 7.117, -10.032], [-4.019, 5.7, -9.995], [-1.994, 2.819, -8.066], [0.002, 4.274, -8.057], [-6.028, 8.529, -8.022], [-1.995, 8.5, -8.019], [-8.014, 4.247, -8.019], [-4.002, 4.239, -8.014], [2.002, 2.844, -8.02], [-8.04, 9.943, -8.018], [-6.02, 7.095, -6.02], [-2.007, 7.095, -6.02], [-10.033, 7.095, -6.02], [-2.007, 1.419, -6.02], [-8.027, 5.676, -6.02], [-4.013, 5.676, -6.02], [0.0, 0.0, -6.02], [0.0, 5.676, -6.02], [-8.027, 4.257, -4.013], [-4.013, 4.257, -4.013], [-8.027, 9.932, -4.013], [0.0, 4.257, -4.013], [-6.02, 8.514, -4.013], [-6.02, 2.838, -4.013], [2.007, 2.838, -4.013], [-2.007, 2.838, -4.013], [-6.02, 7.095, -2.007], [-2.007, 7.095, -2.007], [-10.033, 7.095, -2.007], [-2.007, 1.419, -2.007], [-8.027, 5.676, -2.007], [-4.013, 5.676, -2.007], [0.0, 0.0, -2.007], [0.0, 5.676, -2.007], [-8.027, 4.257, 0.0], [-4.013, 4.257, 0.0], [-8.027, 9.932, 0.0], [0.0, 4.257, 0.0], [-6.02, 8.514, 0.0], [-6.02, 2.838, 0.0], [2.007, 2.838, 0.0], [-2.007, 2.838, 0.0], [-6.02, 7.095, 2.007], [-2.007, 7.095, 2.007], [-10.033, 7.095, 2.007], [-2.007, 1.419, 2.007], [-8.027, 5.676, 2.007], [-4.013, 5.676, 2.007], [0.0, 0.0, 2.007], [0.0, 5.676, 2.007], [-8.027, 4.257, 4.013], [-4.013, 4.257, 4.013], [-8.027, 9.932, 4.013], [0.0, 4.257, 4.013], [-6.02, 8.514, 4.013], [-6.02, 2.838, 4.013], [2.007, 2.838, 4.013], [-2.007, 2.838, 4.013], [-6.02, 7.095, 6.02], [-2.007, 7.095, 6.02], [-10.033, 7.095, 6.02], [-2.007, 1.419, 6.02], [-8.027, 5.676, 6.02], [-4.013, 5.676, 6.02], [0.0, 0.0, 6.02], [0.0, 5.676, 6.02], [0.004, 4.249, 8.018], [-6.033, 8.521, 8.016], [-8.031, 4.256, 8.026], [-4.013, 4.257, 8.028], [-2.006, 2.832, 8.028], [-2.009, 8.508, 8.035], [-8.032, 9.946, 8.047], [-10.03, 8.5, 8.051], [-6.035, 7.113, 10.019], [0.012, 5.656, 10.02], [-2.008, 1.412, 10.031], [-4.031, 5.686, 10.026], [-8.036, 5.688, 10.024], [-1.999, 7.072, 10.035], [-8.034, 11.336, 10.086], [-10.046, 7.103, 10.094], [-8.02, 4.226, 12.004], [-2.014, 2.818, 12.04], [-6.068, 8.526, 12.034], [-0.008, 4.254, 12.036], [-4.004, 4.28, 12.037], [-1.986, 8.463, 12.073], [-10.03, 8.481, 12.156], [-8.063, 10.009, 12.177], [-5.974, 7.061, 14.022], [0.008, 5.546, 14.14], [-2.041, 1.586, 14.199], [-7.996, 5.418, 14.16], [-1.97, 7.045, 14.153], [-4.024, 5.464, 14.235], [-10.022, 7.174, 14.32], [3.929, 5.644, 14.336], [-3.932, 8.385, 15.507], [-3.968, 2.907, 15.622], [1.775, 4.32, 15.803], [-7.762, 7.356, 16.078], [0.841, 6.371, 17.518], [0.313, 2.42, 17.51], [-6.069, 3.116, 17.53], [-2.665, 4.623, 17.54], [-5.459, 7.217, 17.556], [-8.313, 9.543, 17.609], [-8.949, 5.565, 17.646], [-0.495, 4.45, 19.019], [-0.952, 0.51, 19.002], [-3.32, 6.798, 19.057], [-6.732, 5.287, 19.084], [-9.684, 7.713, 19.146], [-6.165, 9.372, 19.147], [-3.887, 2.813, 19.131], [-10.924, 5.815, 20.713], [-7.456, 7.438, 20.695], [-1.721, 2.577, 20.689], [1.713, 4.264, 20.652], [-4.611, 4.996, 20.685], [-1.161, 6.602, 20.677], [-3.995, 9.031, 20.666], [0.996, 6.375, 22.284], [0.462, 2.32, 22.226], [-5.879, 3.11, 22.259], [-2.453, 4.742, 22.237], [-8.739, 5.521, 22.234], [-5.29, 7.156, 22.281], [-8.205, 9.577, 22.293], [3.179, 6.081, 23.807], [-9.458, 7.63, 23.868], [-3.75, 2.865, 23.854], [-0.288, 4.457, 23.825], [-6.584, 5.294, 23.843], [-3.134, 6.899, 23.835], [-6.024, 9.318, 23.831]]}}], "notes_on_the_results": {"notes": ["at hole barriers under 0.02 eV the Fermi level is inside r²SCAN's own valence band, whose holes may hold the barrier up", "the search could add or remove atoms at the chemical potentials given, as if from a reservoir, and the interface energy includes what that gained; had the two crystals been their only source, with pure elements left over, the same cells would give 0.61 J/m², or less if those elements reacted in turn"]}, "run_times": ["structure search with the learned potential PET-MAD, 5 runs (78 to 176 atoms): 390 to 768 s each on 16 vCPUs (AMD EPYC).", "r²SCAN relaxation in our DFT code, 3 runs (169 to 176 atoms): 110 to 261 s each on 60 vCPUs (AMD EPYC).", "r²SCAN single point in our DFT code (176 atoms): 278 s on 60 vCPUs (AMD EPYC).", "r²SCAN single point in our DFT code, 2 runs (169 to 176 atoms): 112 to 171 s each on 60 vCPUs (AMD EPYC).", "r²SCAN relaxation in our DFT code (78 atoms): 42 s on 16 vCPUs (AMD EPYC).", "r²SCAN single point in our DFT code (78 atoms): 64 s on 16 vCPUs (AMD EPYC)."]}